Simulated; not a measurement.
{"formula": "CsAuI3", "space_group": "I4/mmm", "property": "an insulator's quasiparticle gap, as photoemission measures it", "method": {"name": "a repeat of G₀W₀, starting from the crystal as relaxed in r²SCAN+rVV10", "program": "VASP 6.6.1", "settings": {"start": "r²SCAN"}, "as_run": ["G₀W₀ was repeated only on a coarser k-mesh and with the smaller bases, with no estimate of the repeat's own error. The corrections for finer meshes and for the largest basis are our DFT code's in both results, and are unchecked."], "by_quantity": ["band gap, least direct gap: G₀W₀ from r²SCAN"], "the_first_calculation_in_general": "One step of many-body perturbation theory corrects a starting functional's band edges for screened exchange and correlation. Excitons, phonons and spin–orbit coupling, which usually lower absorption edges, are left out. Started from r²SCAN it averaged 0.1 eV above 24 simple solids' measured gaps, and started from HSE06 0.3, scattering by 0.2. From r²SCAN, shallow filled d levels left gaps too narrow, by 1.4 eV in CuCl and 0.5 in ZnO, probably partly because our basis is incomplete. Our DFT code calculates the quasiparticle levels. Our own scripts extrapolate them in plane waves and k-points, interpolate the corrections onto the crystal's denser bands, and for heavy atoms may estimate spin–orbit coupling from its effect in r²SCAN."}, "notes": ["VASP repeated G₀W₀ from r²SCAN on the ground state's structure, with its own PAW files, on 1 k-point. A band edge lies off that mesh, so the two codes are taken to differ there as they do on it. VASP also repeated the runs that extrapolate the basis, up to a cutoff of 165 eV in the screening, on a coarse mesh. The corrections for finer meshes and higher cutoffs are our DFT code's."], "caution": "Some of these results are doubtful; see the notes after them.", "values": {"band_gap_by_G₀W₀_from_r²SCAN_in_eV": 0.9, "least_direct_gap_by_G₀W₀_from_r²SCAN_in_eV": 0.93, "excess_of_the_least_direct_gap_over_the_band_gap_by_G₀W₀_from_r²SCAN_in_eV": 0.03}, "structure": {"cell": {"a": 8.216, "c": 11.992}, "sites": [["Cs", "4d", 0, 0.5, 0.25], ["Au", "2a", 0, 0, 0], ["Au", "2b", 0, 0, 0.5], ["I", "4e", 0, 0, 0.2183], ["I", "8h", 0.2689, 0.2689, 0]], "relaxed_in": "r²SCAN+rVV10", "starting_structure": "a measured one from the Crystallography Open Database"}, "notes_on_the_results": {"notes": ["Band gap by G₀W₀: 0.90 eV with VASP's runs in place of those of our DFT code, against 0.89 from our DFT code alone. The least direct gap is 0.93 eV, against 0.91.", "G₀W₀ was repeated only on a coarser k-mesh and with the smaller bases, with no estimate of the repeat's own error. The corrections for finer meshes and for the largest basis are our DFT code's in both results, and are unchecked."]}, "run_times": {"this_calculation": ["VASP, G₀W₀@r²SCAN quasiparticle energies with their ground state, 2 runs (10 atoms, 1 k-point): 5.4 min (1,088 bands, 105 eV screening cutoff) and 5.9 min (1,024 bands, 100 eV screening cutoff) on 16 vCPUs (Intel Xeon).", "VASP, G₀W₀@r²SCAN quasiparticle energies with their ground state (10 atoms, 1 k-point, 2,040 bands, 165 eV screening cutoff): 7.2 min on 60 vCPUs (AMD EPYC).", "Together these used 10 vCPU-hours."]}}